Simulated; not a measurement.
{"material": "Re(0001) on MoN(10−11) (δ-MoN structure)", "family": "metal films on conducting carbides and nitrides", "design": {"metal": "Re(0001)", "substrate": "MoN(10-11)"}, "interface": "Re(0001) on MoN(10−11) (δ-MoN structure)", "metal_structure": "hcp", "model": "A clean film on a clean face, at 0 K. It is strained to a common cell with at least six of its atoms to a layer, and never to a smaller one or a multiple of that, even where the two lattices match, so it usually meets the face at many different sites. The work of adhesion is the work to part them, or twice the metal's surface energy if that is less. The contact angle follows from it by the Young–Dupré equation.", "method": "r²SCAN+rVV10 with PAW at 450 eV, in the DFT code. The learned potential PET-MAD searched for the face's reconstruction and the film's placing, and DFT relaxed the lowest that it found, with the ceramic's lower half held and the film's outer layers rigid. There is no dipole correction. Each material's crystal and surface energy, and an insulator's band edges, were calculated once beforehand, and aren't among this design's timed runs.", "check_against_measurements": {"summary": "The work of adhesion was compared with published wetting, mostly read at second hand (Samsonov 1980, Xiao 1996, Nicholas 1998, Frage 2002, and others). Nearly all is of liquid drops, whose works were divided by 0.78, the median ratio of the liquids' measured tensions to the calculated surface energies. Only six pairs on these crystals were scored, too few for a verdict. Changes between Ag, Cu, Co and Ni on TiN were 0.89 J/m² off, against 1.68 for predicting none. The one change of substrate was 2.7 J/m² off, against a single doubtful angle for Co on ZrN, so the least change is supported only for a change of metal. On TiN and TiC, Ag, Cu, Co and Sn came out 0.5 to 1.2 J/m² too high. Pairs that reacted in the laboratory or were disputed were left out, though some are allowed here, such as Co on TiC. The angle was not scored, and the height is unchecked. Those six are all on the rock salt structure. Two that were found later, Cu on Mo₂C and Ag on Ti₂SnC, were missed by 0.1 and 0.2 J/m². The second was calculated to wet fully, so its value is just twice silver's surface energy. The other structures are unchecked, as are films of Sb, Bi and compounds.", "properties": {"work of adhesion": {"bar": "missed, with an error in a change of 1.30 J/m² where at most 0.45 was allowed, on 4 independent changes where 8 were needed", "least_change_taken_as_resolved": "1.5 J/m²"}}}, "known_limit": "The work to part is the strained film's, while the metal's surface energy is the unstrained one. The contact angle, the cap on the work of adhesion and any interface energy therefore mix the two, and may be biased where the strain changes the film's area by over 5%, as it does in this cell. The size of that bias wasn't calculated.", "caution": "Some of these results are doubtful; see the notes after them.", "work_of_adhesion_J_per_m2": 4.74, "work_to_part_J_per_m2": 4.74, "work_to_part_before_sides_relax_J_per_m2": 6.71, "work_to_part_by_PET_MAD_J_per_m2": 4.17, "given_back_as_sides_relax_J_per_m2": {"film": 1.3, "ceramic": 0.67}, "contact_angle_degrees": 61, "metal_surface_energy_J_per_m2": 3.21, "ceramic_surface_energy_mean_of_both_faces_J_per_m2": 2.66, "first_layer_above_highest_ceramic_atom_angstrom": 2.0, "first_layer_to_nearest_ceramic_atom": {"Re–N": {"least_angstrom": 1.96, "mean_angstrom": 2.49, "film_atoms": 12, "film_atoms_near_the_least": 8, "near_means_within_angstrom": 0.35}, "Re–Mo": {"least_angstrom": 2.71, "mean_angstrom": 2.75, "film_atoms": 12, "film_atoms_near_the_least": 12, "near_means_within_angstrom": 0.35}}, "in_the_top_angstrom_of_a_cell_of_the_bare_face": "4 N and 4 Mo", "area_angstrom2": 85.9, "film_principal_strains": [0.0489, 0.0397], "angle_as_laid_between_film_shortest_in_plane_bond_and_face_shortest_repeat_degrees": 0.0, "k_mesh": [5, 2, 1], "crystals": ["MoN is indexed in P63mc, with a = 5.723 Å, c = 5.630 Å, as DFT relaxed it. It started from the Crystallography Open Database's entry 1532798, which PET-MAD relaxed first."], "structure_relaxed_by_PET_MAD": {"cell_angstrom": [[-2.04, 5.347, 0.0], [-14.016, -5.347, 0.0], [0.0, 0.0, 29.332]], "elements": ["N", "N", "N", "N", "Mo", "Mo", "Mo", "Mo", "Mo", "Mo", "Mo", "Mo", "N", "N", "N", "N", "N", "N", "N", "N", "Mo", "Mo", "Mo", "Mo", "Mo", "Mo", "Mo", "Mo", "N", "N", "N", "N", "N", "N", "N", "N", "Mo", "Mo", "Mo", "Mo", "Mo", "Mo", "Mo", "Mo", "N", "N", "N", "N", "N", "N", "N", "N", "Mo", "Mo", "Mo", "Mo", "Mo", "Mo", "Mo", "Mo", "N", "N", "N", "N", "N", "N", "N", "N", "Mo", "Mo", "Mo", "Mo", "Mo", "Mo", "Mo", "Mo", "N", "N", "N", "N", "N", "N", "N", "N", "Mo", "Mo", "Mo", "Mo", "Mo", "Mo", "Mo", "Mo", "N", "N", "N", "N", "Re", "Re", "Re", "Re", "Re", "Re", "Re", "Re", "Re", "Re", "Re", "Re", "Re", "Re", "Re", "Re", "Re", "Re", "Re", "Re", "Re", "Re", "Re", "Re", "Re", "Re", "Re", "Re", "Re", "Re", "Re", "Re", "Re", "Re", "Re", "Re", "Re", "Re", "Re", "Re", "Re", "Re", "Re", "Re", "Re", "Re", "Re", "Re"], "positions_angstrom": [[-5.031, 4.206, 5.5], [-11.019, -1.142, 5.5], [-4.025, 1.526, 5.52], [-12.053, 1.526, 5.52], [-1.941, 2.321, 5.948], [-9.969, 2.321, 5.948], [-4.831, -0.323, 5.96], [-12.859, -0.323, 5.96], [-5.856, 2.369, 5.959], [-11.844, -2.978, 5.959], [-2.977, 4.99, 5.964], [-8.965, -0.358, 5.964], [-6.966, 0.403, 6.04], [-14.994, 0.403, 6.04], [-5.957, -2.271, 6.036], [-13.986, -2.271, 6.036], [-1.997, 0.79, 7.403], [-10.025, 0.79, 7.403], [-3.0, 3.429, 7.4], [-8.989, -1.918, 7.4], [-5.073, 4.184, 7.582], [-11.061, -1.164, 7.582], [-7.022, -1.127, 7.509], [-15.05, -1.127, 7.509], [-8.029, 1.51, 7.502], [-14.017, -3.837, 7.502], [-4.049, 1.525, 7.6], [-10.037, -3.823, 7.6], [-6.006, 2.297, 8.037], [-11.995, -3.05, 8.037], [-4.983, -0.368, 8.037], [-13.012, -0.368, 8.037], [-8.805, 2.761, 9.15], [-14.794, -2.587, 9.15], [-7.881, 0.061, 9.165], [-13.87, -5.287, 9.165], [-5.819, 0.828, 9.644], [-13.848, 0.828, 9.644], [-2.784, 3.406, 9.602], [-8.772, -1.941, 9.602], [-1.848, 0.952, 9.602], [-9.876, 0.952, 9.602], [-4.758, -1.815, 9.653], [-12.786, -1.815, 9.653], [-2.736, -1.044, 9.768], [-10.764, -1.044, 9.768], [-3.882, 1.582, 9.885], [-9.87, -3.766, 9.885], [-5.9, -0.736, 11.109], [-13.929, -0.736, 11.11], [-6.897, 1.984, 11.085], [-12.885, -3.364, 11.085], [-8.95, 2.665, 11.324], [-14.936, -2.685, 11.324], [-4.925, 2.804, 11.337], [-10.914, -2.54, 11.339], [-3.865, -0.028, 11.337], [-11.894, -0.026, 11.337], [-7.93, 0.107, 11.36], [-13.918, -5.241, 11.359], [-1.915, 0.8, 11.817], [-9.945, 0.802, 11.817], [-2.895, 3.495, 11.777], [-8.884, -1.85, 11.777], [-4.72, 1.269, 12.905], [-10.708, -4.078, 12.905], [-5.829, 3.9, 12.999], [-11.818, -1.447, 13.001], [-3.746, 4.616, 13.447], [-9.738, -0.724, 13.446], [-6.772, 1.874, 13.213], [-12.762, -3.472, 13.211], [-5.823, -0.55, 13.237], [-13.85, -0.546, 13.24], [-2.732, 2.084, 13.451], [-8.724, -3.258, 13.452], [-8.748, 2.796, 13.503], [-14.735, -2.553, 13.503], [-7.808, 0.083, 13.581], [-13.795, -5.268, 13.58], [-3.781, 3.137, 15.002], [-9.775, -2.194, 15.004], [-2.706, 0.493, 14.967], [-10.742, 0.509, 14.968], [-4.756, 1.17, 15.167], [-12.792, 1.191, 15.173], [-0.749, 1.275, 15.13], [-8.781, 1.28, 15.13], [-1.756, 3.9, 15.136], [-7.744, -1.443, 15.136], [-5.799, 3.96, 15.237], [-11.796, -1.366, 15.238], [-5.731, -0.685, 15.268], [-13.767, -0.669, 15.271], [-6.696, 2.042, 15.228], [-12.689, -3.289, 15.227], [-3.934, 3.022, 17.115], [-4.954, 5.708, 17.11], [-7.505, 4.706, 17.246], [-9.261, 2.573, 17.475], [-8.494, 7.372, 17.2], [-10.302, 5.254, 17.474], [-12.005, 3.149, 17.117], [-13.554, -0.482, 17.249], [-13.022, 5.825, 17.11], [-14.556, 2.202, 17.202], [-16.301, -0.077, 17.475], [-17.306, 2.596, 17.476], [-3.818, 5.567, 19.496], [-4.832, 8.247, 19.489], [-6.646, 6.259, 19.225], [-8.388, 3.843, 19.536], [-5.638, 3.578, 19.22], [-9.403, 6.537, 19.512], [-11.248, 4.016, 19.491], [-12.91, 1.606, 19.215], [-10.232, 1.346, 19.497], [-13.922, 4.289, 19.233], [-15.79, 2.246, 19.518], [-14.792, -0.414, 19.531], [-3.996, 3.846, 21.607], [-5.016, 6.519, 21.607], [-6.842, 4.291, 21.607], [-8.668, 2.063, 21.607], [-7.862, 6.965, 21.607], [-9.688, 4.737, 21.607], [-11.514, 2.509, 21.607], [-13.34, 0.281, 21.607], [-12.534, 5.182, 21.607], [-14.36, 2.954, 21.607], [-16.186, 0.726, 21.607], [-17.206, 3.4, 21.607], [-3.727, 5.48, 23.832], [-4.747, 8.153, 23.832], [-6.573, 5.925, 23.832], [-8.399, 3.697, 23.832], [-5.553, 3.251, 23.832], [-9.419, 6.371, 23.832], [-11.245, 4.143, 23.832], [-13.071, 1.914, 23.832], [-10.225, 1.469, 23.832], [-14.092, 4.588, 23.832], [-15.918, 2.36, 23.832], [-14.897, -0.314, 23.832]]}, "structure_relaxed_by_DFT": {"cell_angstrom": [[-2.04, 5.347, 0.0], [-14.016, -5.347, 0.0], [0.0, 0.0, 29.332]], "elements": ["N", "N", "N", "N", "Mo", "Mo", "Mo", "Mo", "Mo", "Mo", "Mo", "Mo", "N", "N", "N", "N", "N", "N", "N", "N", "Mo", "Mo", "Mo", "Mo", "Mo", "Mo", "Mo", "Mo", "N", "N", "N", "N", "N", "N", "N", "N", "Mo", "Mo", "Mo", "Mo", "Mo", "Mo", "Mo", "Mo", "N", "N", "N", "N", "N", "N", "N", "N", "Mo", "Mo", "Mo", "Mo", "Mo", "Mo", "Mo", "Mo", "N", "N", "N", "N", "N", "N", "N", "N", "Mo", "Mo", "Mo", "Mo", "Mo", "Mo", "Mo", "Mo", "N", "N", "N", "N", "N", "N", "N", "N", "Mo", "Mo", "Mo", "Mo", "Mo", "Mo", "Mo", "Mo", "N", "N", "N", "N", "Re", "Re", "Re", "Re", "Re", "Re", "Re", "Re", "Re", "Re", "Re", "Re", "Re", "Re", "Re", "Re", "Re", "Re", "Re", "Re", "Re", "Re", "Re", "Re", "Re", "Re", "Re", "Re", "Re", "Re", "Re", "Re", "Re", "Re", "Re", "Re", "Re", "Re", "Re", "Re", "Re", "Re", "Re", "Re", "Re", "Re", "Re", "Re"], "positions_angstrom": [[-5.031, 4.206, 5.5], [-11.019, -1.142, 5.5], [-4.025, 1.526, 5.52], [-12.053, 1.526, 5.52], [-1.941, 2.321, 5.948], [-9.969, 2.321, 5.948], [-4.831, -0.323, 5.96], [-12.859, -0.323, 5.96], [-5.856, 2.369, 5.959], [-11.844, -2.978, 5.959], [-2.977, 4.99, 5.964], [-8.965, -0.358, 5.964], [-6.966, 0.403, 6.04], [-14.994, 0.403, 6.04], [-5.957, -2.271, 6.036], [-13.986, -2.271, 6.036], [-1.997, 0.79, 7.403], [-10.025, 0.79, 7.403], [-3.0, 3.429, 7.4], [-8.989, -1.918, 7.4], [-5.073, 4.184, 7.582], [-11.061, -1.164, 7.582], [-7.022, -1.127, 7.509], [-15.05, -1.127, 7.509], [-8.029, 1.51, 7.502], [-14.017, -3.837, 7.502], [-4.049, 1.525, 7.6], [-10.037, -3.823, 7.6], [-6.006, 2.297, 8.037], [-11.995, -3.05, 8.037], [-4.983, -0.368, 8.037], [-13.012, -0.368, 8.037], [-8.805, 2.761, 9.15], [-14.794, -2.587, 9.15], [-7.881, 0.061, 9.165], [-13.87, -5.287, 9.165], [-5.819, 0.828, 9.644], [-13.848, 0.828, 9.644], [-2.784, 3.406, 9.602], [-8.772, -1.941, 9.602], [-1.848, 0.952, 9.602], [-9.876, 0.952, 9.602], [-4.758, -1.815, 9.653], [-12.786, -1.815, 9.653], [-2.736, -1.044, 9.768], [-10.764, -1.044, 9.768], [-3.882, 1.582, 9.885], [-9.87, -3.766, 9.885], [-5.906, -0.746, 11.09], [-13.934, -0.746, 11.089], [-6.885, 1.982, 11.084], [-12.872, -3.365, 11.082], [-8.905, 2.64, 11.356], [-14.889, -2.71, 11.356], [-4.933, 2.796, 11.344], [-10.922, -2.542, 11.351], [-3.867, -0.025, 11.341], [-11.9, -0.019, 11.338], [-7.92, 0.111, 11.357], [-13.906, -5.24, 11.359], [-1.914, 0.785, 11.799], [-9.946, 0.791, 11.799], [-2.88, 3.485, 11.749], [-8.869, -1.859, 11.75], [-4.754, 1.247, 12.894], [-10.746, -4.09, 12.893], [-5.86, 3.884, 12.961], [-11.854, -1.451, 12.964], [-3.766, 4.578, 13.387], [-9.753, -0.767, 13.38], [-6.803, 1.866, 13.222], [-12.805, -3.468, 13.217], [-5.863, -0.592, 13.219], [-13.892, -0.572, 13.219], [-2.772, 2.073, 13.406], [-8.766, -3.275, 13.411], [-8.779, 2.778, 13.536], [-14.763, -2.577, 13.537], [-7.841, 0.082, 13.576], [-13.824, -5.28, 13.576], [-3.835, 3.096, 14.976], [-9.836, -2.218, 14.977], [-2.712, 0.462, 14.932], [-10.75, 0.487, 14.932], [-4.748, 1.102, 15.124], [-12.804, 1.167, 15.133], [-0.802, 1.21, 15.115], [-8.853, 1.268, 15.117], [-1.808, 3.861, 15.109], [-7.818, -1.432, 15.108], [-5.835, 3.958, 15.16], [-11.842, -1.33, 15.162], [-5.788, -0.723, 15.247], [-13.833, -0.671, 15.247], [-6.7, 2.001, 15.212], [-12.708, -3.296, 15.208], [-3.963, 2.978, 17.063], [-4.962, 5.664, 17.091], [-7.448, 4.707, 17.206], [-9.23, 2.561, 17.464], [-8.439, 7.387, 17.152], [-10.271, 5.231, 17.477], [-12.049, 3.142, 17.065], [-13.504, -0.463, 17.205], [-13.056, 5.834, 17.089], [-14.503, 2.219, 17.152], [-16.287, -0.071, 17.46], [-17.284, 2.616, 17.482], [-3.826, 5.647, 19.455], [-4.861, 8.334, 19.434], [-6.678, 6.411, 19.14], [-8.404, 3.936, 19.469], [-5.659, 3.735, 19.12], [-9.422, 6.666, 19.428], [-11.206, 3.922, 19.438], [-12.826, 1.466, 19.124], [-10.185, 1.264, 19.451], [-13.838, 4.144, 19.141], [-15.71, 2.122, 19.435], [-14.738, -0.509, 19.463], [-3.997, 3.837, 21.575], [-5.017, 6.511, 21.575], [-6.843, 4.283, 21.575], [-8.669, 2.055, 21.575], [-7.863, 6.957, 21.575], [-9.69, 4.729, 21.575], [-11.516, 2.5, 21.575], [-13.342, 0.272, 21.575], [-12.536, 5.174, 21.575], [-14.362, 2.946, 21.575], [-16.188, 0.718, 21.575], [-17.208, 3.392, 21.575], [-3.729, 5.471, 23.8], [-4.749, 8.145, 23.8], [-6.575, 5.917, 23.8], [-8.401, 3.689, 23.8], [-5.555, 3.243, 23.8], [-9.421, 6.362, 23.8], [-11.247, 4.134, 23.8], [-13.073, 1.906, 23.8], [-10.227, 1.461, 23.8], [-14.093, 4.58, 23.8], [-15.919, 2.352, 23.8], [-14.899, -0.322, 23.8]]}, "notes_on_the_results": {"warnings": ["The first layer's atoms have moved sideways against one another by 0.7 Å in rms, so that layer has turned or rearranged under the rest of the film, and the results are for that structure. In PET-MAD this placing takes 4.17 J/m² to part, against a median of 4.17 for all 16.", "Relaxed from where they part, the two sides would give 5.70 J/m². The work to part is less, since a side lies lower when it's relaxed as it was first made."]}, "run_times": ["search of a film's placings with PET-MAD (144 atoms): 131 s on 16 vCPUs (AMD EPYC).", "r²SCAN+rVV10 relaxation of a slab, 6 runs (48 to 144 atoms): 70 to 708 s each on 16 vCPUs (AMD EPYC, Intel Xeon)."]}